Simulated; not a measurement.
{"material": "amorphous SiO₂/largely crystalline HfO₂ with an oxide layer of In, at 10.9×10¹⁴ cations/cm²", "family": "thinner and thicker dipole layers between amorphous silica and largely crystalline hafnia", "design": {"dopant": "In", "codopant": null, "share": 50, "cations": 12}, "added_cations_1e14_per_cm2": {"In": 10.88}, "method": "Learned potentials made this structure. NEP89 quenched the two films, and PET-MAD relaxed them, and then, with every mass set to 25 u, melted the middle of the stack at 5000 K, held it at 3200 K for 4.5 ps, cooled it to 1400 K in 9 ps and then to 100 K, and relaxed it. r²SCAN at 500 eV (PAW, Γ point, dipole correction) then relaxed it for up to 12 steps, towards 0.12 eV/Å. Atoms tagged 0 stayed where the potentials put them, and those tagged 2 moved as one body. The undoped stacks' and crystalline oxides' values were calculated beforehand in the DFT code, with the same PAW files. A threshold shift is the vacuum step of a blank, which is the same stack with a layer of HfO₂, less this stack's. The blank's layer has as many cations as this one. What HSE06 adds to the blank is taken from a blank with eight. No cell was tested for whether bonds still join the silica to the hafnia.", "check_against_measurements": "At this dose the method failed its check. With La, Al and Y, mean shifts from the blank were 0.37 V off, where predicting no shift gives 0.29, though the three came out in the measured order. From the stack with no layer, which wasn't the check's zero, they were 0.20 V off. The measured values were interpolated or scaled from other doses, and the other elements and quantities are unchecked at this one. No measured shift was compared for In.", "limits": "There is no silicon channel, gate metal or fixed charge, and the layer was put at the interface by hand. The potentials have no explicit long-range electrostatics. PET-MAD's energies favour large dipoles more than r²SCAN's do, so it probably exaggerates differences between layers. The slab's free faces can set its gap. The melt's height is fixed by an assumed volume for each oxide, which the added thickness mostly repeats.", "note": "This is one small glass. Its step scatters from glass to glass by 0.6 to 1.2 V, depending on the layer, so only the mean of many is a prediction. A state's shares are as the DFT code divides it among the atoms, and another division would give other shares.", "zero_of_the_shifts": "The blank only adds HfO₂ to HfO₂, which should shift nothing, yet its vacuum step lies 0.41 ± 0.05 V from that of the stack with no layer, for an unknown cause. So the zero of these shifts is unsure by about that much, and those from the blank were mostly more negative than the measured ones. This layer's mean shift is negative from the blank and positive from the stack with no layer, so the calculation doesn't show which way it moves a threshold.", "threshold_shift_of_all_cells_V": {"mean": -0.212, "standard_error": 0.07, "cells": 126, "mean_from_the_stack_with_no_layer": 0.197}, "r2SCAN": {"vacuum_step_hafnia_less_silica_eV": -1.294, "slab_gap_eV": 2.15, "highest_filled_state_shares": {"O": 0.95, "Si": 0.01, "Hf": 0.0, "In": 0.05}, "lowest_empty_state_shares": {"O": 0.56, "Si": 0.02, "Hf": 0.03, "In": 0.39}, "threshold_shift_V": -0.484, "largest_force_left_eV_per_angstrom": 0.256, "dopants": {"In": {"effective_coordination_number": 4.48, "oxygen_bond_angstrom": 2.111, "share_of_its_oxygens_on_Si": 0.5, "share_of_its_oxygens_on_Hf": 0.34}}, "Si_O_Si_bridges": 41, "oxygens_on_one_Si": 14, "O_O_bonds": 0}, "structure_from_the_learned_potentials": {"cell_angstrom": [10.5, 10.5, 30.0], "elements": "O O O Si O O Si Si O O O O O O Si O O Si Si O O O Si O O Si Si Si Si O O O Si Si O O O O O O O O O Si O Si O O O O O O Si Si Si O Si O Si O Si O O Si O Si Si O O O O O O O Hf O O O Hf O O O Hf O O O O Hf Hf Hf O Hf Hf Hf O Hf Hf O Hf O Hf Hf O O O Hf Hf O O O O O Hf O O O Hf O O O Hf Hf O Hf O Hf Hf O O O O O O O O O Hf O O O O O O O O O In O In In O O O In O In In In O In O In In O In O O In O O O O O O", "tags": "001010111011001110000110000011110101011110001100110011000111111100001100212122211211121222112121112111212212211112122212222121111112221122221212111111111111111111111111111111", "positions_angstrom": [[1.993, 1.491, 8.738], [4.124, 2.274, 7.341], [1.109, 5.035, 12.336], [9.264, 4.665, 5.817], [8.67, 8.968, 9.917], [5.684, 2.677, 5.31], [4.505, 10.005, 9.459], [4.064, 2.334, 10.775], [8.27, 1.04, 10.197], [8.797, 4.752, 7.371], [6.872, 7.864, 12.375], [1.044, 5.874, 9.739], [2.145, 7.383, 7.801], [10.11, 0.345, 8.493], [6.522, 4.124, 10.998], [2.104, 9.598, 12.975], [3.491, 3.4, 9.666], [0.971, 0.713, 7.731], [4.201, 2.12, 5.735], [4.209, 0.537, 5.373], [8.827, 8.846, 5.826], [3.061, 2.025, 11.954], [8.668, 10.375, 9.1], [0.707, 1.694, 6.448], [6.186, 9.282, 5.806], [2.077, 8.446, 6.568], [9.853, 7.606, 6.136], [4.667, 9.713, 6.194], [5.902, 9.055, 11.836], [5.647, 1.075, 17.255], [7.89, 3.414, 11.6], [6.74, 4.393, 9.382], [0.854, 7.152, 8.766], [8.951, 2.456, 10.719], [7.365, 2.613, 7.44], [5.423, 3.002, 11.372], [4.688, 10.034, 7.783], [5.702, 9.153, 10.206], [5.254, 4.636, 17.172], [0.687, 8.429, 9.772], [2.723, 4.087, 14.444], [10.065, 7.369, 7.763], [2.804, 2.816, 5.162], [7.881, 3.848, 8.358], [3.177, 9.401, 10.291], [1.496, 10.263, 14.345], [1.689, 9.894, 7.173], [1.978, 3.761, 7.439], [10.01, 7.034, 11.514], [6.114, 5.471, 11.756], [3.549, 8.567, 5.893], [7.71, 10.076, 7.83], [6.009, 10.094, 16.601], [0.967, 6.276, 11.339], [2.926, 2.761, 8.308], [8.186, 3.61, 5.144], [1.425, 3.113, 6.054], [4.58, 1.045, 9.927], [9.939, 8.528, 10.834], [6.423, 10.471, 12.378], [6.635, 6.374, 13.036], [10.127, 2.14, 11.788], [4.398, 8.678, 12.499], [2.89, 8.786, 11.791], [9.304, 6.249, 5.4], [7.235, 2.443, 5.818], [7.643, 9.903, 6.219], [7.726, 0.898, 5.528], [9.102, 3.311, 9.356], [5.491, 6.544, 14.21], [0.268, 4.088, 5.483], [0.856, 7.983, 5.585], [8.28, 4.822, 24.804], [1.626, 8.337, 21.039], [1.736, 3.069, 24.428], [10.388, 9.973, 14.718], [8.278, 1.323, 24.799], [0.264, 10.07, 23.042], [9.651, 8.32, 23.329], [1.33, 2.99, 19.254], [9.212, 10.126, 19.165], [0.262, 3.072, 23.041], [5.402, 8.188, 19.334], [4.028, 6.559, 19.158], [9.342, 3.027, 19.239], [2.987, 10.077, 22.844], [3.715, 10.384, 18.94], [1.736, 10.07, 24.43], [1.737, 6.569, 24.424], [6.987, 6.57, 24.432], [0.01, 3.678, 14.423], [2.758, 3.055, 20.739], [4.403, 8.322, 23.326], [2.733, 10.1, 20.785], [3.031, 8.322, 24.796], [7.87, 10.052, 20.709], [7.942, 6.523, 20.632], [9.339, 8.302, 21.165], [6.983, 3.069, 24.428], [1.24, 10.078, 19.3], [7.943, 3.081, 20.685], [0.212, 4.73, 19.526], [0.588, 1.321, 24.856], [6.849, 8.239, 20.888], [3.031, 4.819, 24.794], [9.65, 1.32, 23.329], [0.099, 1.363, 19.622], [5.839, 8.324, 24.856], [5.512, 3.069, 23.038], [5.202, 8.768, 17.177], [6.354, 10.025, 19.274], [8.424, 3.392, 16.204], [5.346, 1.341, 19.433], [2.989, 6.572, 22.84], [6.602, 3.021, 18.982], [5.515, 6.572, 23.042], [4.398, 1.319, 23.328], [0.59, 4.823, 24.854], [1.24, 6.588, 19.278], [8.238, 10.07, 22.845], [6.986, 10.07, 24.428], [9.648, 4.821, 23.329], [8.281, 8.32, 24.802], [5.293, 4.844, 19.297], [0.59, 8.318, 24.855], [2.737, 6.559, 20.715], [0.14, 8.304, 19.624], [4.144, 1.245, 21.165], [0.278, 8.552, 17.483], [1.583, 1.31, 21.068], [9.359, 4.857, 21.131], [8.237, 6.57, 22.846], [0.265, 6.57, 23.034], [5.838, 4.82, 24.853], [9.337, 1.301, 21.209], [1.639, 4.795, 20.984], [4.402, 4.82, 23.324], [5.837, 1.32, 24.855], [2.984, 3.066, 22.841], [3.029, 1.322, 24.804], [4.142, 4.842, 21.129], [8.234, 3.074, 22.844], [4.158, 8.416, 21.033], [5.517, 10.071, 23.036], [2.483, 9.635, 15.541], [5.342, 10.135, 15.061], [5.939, 1.313, 13.813], [10.17, 9.653, 11.911], [9.532, 10.044, 16.751], [10.162, 6.595, 16.986], [0.384, 4.721, 17.441], [0.37, 1.132, 17.317], [7.589, 9.901, 16.417], [4.427, 4.924, 15.249], [6.55, 6.558, 19.055], [8.416, 3.754, 14.091], [1.386, 5.663, 14.439], [2.226, 10.185, 17.47], [3.086, 6.654, 15.389], [1.548, 2.942, 13.008], [5.769, 3.133, 14.772], [6.528, 3.006, 16.811], [10.474, 2.996, 16.392], [7.896, 5.639, 13.663], [4.294, 8.243, 15.004], [2.205, 7.31, 11.74], [4.096, 3.038, 19.244], [9.32, 0.475, 13.062], [10.315, 6.744, 15.026], [6.825, 1.362, 20.897], [6.815, 4.79, 20.794], [9.286, 6.606, 19.03], [1.538, 1.349, 14.343], [8.023, 1.67, 13.989]]}, "structure_after_r2SCAN": {"cell_angstrom": [10.5, 10.5, 30.0], "elements": "O O O Si O O Si Si O O O O O O Si O O Si Si O O O Si O O Si Si Si Si O O O Si Si O O O O O O O O O Si O Si O O O O O O Si Si Si O Si O Si O Si O O Si O Si Si O O O O O O O Hf O O O Hf O O O Hf O O O O Hf Hf Hf O Hf Hf Hf O Hf Hf O Hf O Hf Hf O O O Hf Hf O O O O O Hf O O O Hf O O O Hf Hf O Hf O Hf Hf O O O O O O O O O Hf O O O O O O O O O In O In In O O O In O In In In O In O In In O In O O In O O O O O O", "tags": "001010111011001110000110000011110101011110001100110011000111111100001100212122211211121222112121112111212212211112122212222121111112221122221212111111111111111111111111111111", "positions_angstrom": [[1.993, 1.491, 8.738], [4.124, 2.274, 7.341], [1.195, 4.993, 12.266], [9.264, 4.665, 5.817], [8.744, 8.961, 9.934], [5.684, 2.677, 5.31], [4.596, 9.993, 9.408], [4.142, 2.291, 10.734], [8.268, 1.056, 10.15], [8.797, 4.752, 7.371], [7.053, 7.889, 12.201], [0.958, 5.842, 9.697], [2.145, 7.383, 7.801], [10.11, 0.345, 8.493], [6.547, 4.132, 10.969], [2.186, 9.293, 12.802], [3.518, 3.371, 9.671], [0.971, 0.713, 7.731], [4.201, 2.12, 5.735], [4.209, 0.537, 5.373], [8.827, 8.846, 5.826], [3.187, 1.927, 11.936], [8.681, 10.358, 9.098], [0.707, 1.694, 6.448], [6.186, 9.282, 5.806], [2.077, 8.446, 6.568], [9.853, 7.606, 6.136], [4.667, 9.713, 6.194], [6.059, 9.055, 11.679], [5.834, 1.094, 16.918], [7.915, 3.41, 11.558], [6.734, 4.396, 9.361], [0.854, 7.152, 8.766], [8.972, 2.454, 10.653], [7.365, 2.613, 7.44], [5.473, 2.991, 11.36], [4.688, 10.034, 7.783], [5.818, 9.121, 10.062], [5.362, 4.648, 16.866], [0.764, 8.448, 9.744], [2.845, 3.972, 14.34], [10.065, 7.369, 7.763], [2.804, 2.816, 5.162], [7.881, 3.848, 8.358], [3.283, 9.352, 10.178], [1.502, 10.035, 14.071], [1.689, 9.894, 7.173], [1.978, 3.761, 7.439], [10.218, 7.148, 11.597], [6.145, 5.486, 11.706], [3.549, 8.567, 5.893], [7.71, 10.076, 7.83], [6.13, 10.102, 16.257], [1.067, 6.248, 11.293], [2.926, 2.761, 8.308], [8.186, 3.61, 5.144], [1.425, 3.113, 6.054], [4.686, 1.027, 9.891], [10.058, 8.6, 10.843], [6.516, 10.496, 12.172], [6.802, 6.428, 12.894], [10.198, 2.246, 11.662], [4.561, 8.605, 12.335], [3.055, 8.619, 11.615], [9.304, 6.249, 5.4], [7.235, 2.443, 5.818], [7.643, 9.903, 6.219], [7.726, 0.898, 5.528], [9.115, 3.329, 9.316], [5.717, 6.607, 14.104], [0.268, 4.088, 5.483], [0.856, 7.983, 5.585], [8.426, 4.8, 24.424], [1.779, 8.325, 20.69], [1.882, 3.048, 24.048], [10.466, 9.696, 14.575], [8.423, 1.301, 24.42], [0.41, 10.049, 22.663], [9.796, 8.298, 22.95], [1.484, 2.968, 18.871], [9.333, 10.128, 18.799], [0.408, 3.05, 22.661], [5.551, 8.162, 18.96], [4.177, 6.547, 18.801], [9.501, 2.994, 18.803], [3.133, 10.056, 22.465], [3.845, 10.43, 18.57], [1.882, 10.049, 24.05], [1.882, 6.547, 24.044], [7.133, 6.548, 24.052], [0.128, 3.557, 14.3], [2.912, 3.027, 20.365], [4.548, 8.3, 22.947], [2.89, 10.075, 20.417], [3.176, 8.301, 24.416], [7.999, 10.029, 20.343], [8.068, 6.498, 20.282], [9.471, 8.278, 20.787], [7.129, 3.048, 24.049], [1.374, 10.034, 18.949], [8.105, 3.064, 20.294], [0.389, 4.725, 19.174], [0.733, 1.3, 24.476], [6.98, 8.214, 20.52], [3.176, 4.798, 24.415], [9.796, 1.299, 22.949], [0.256, 1.334, 19.271], [5.985, 8.302, 24.477], [5.658, 3.048, 22.659], [5.309, 8.781, 16.84], [6.493, 10.006, 18.916], [8.499, 3.738, 16.011], [5.501, 1.334, 19.076], [3.135, 6.55, 22.461], [6.762, 3.015, 18.627], [5.661, 6.55, 22.662], [4.544, 1.298, 22.949], [0.735, 4.801, 24.474], [1.397, 6.555, 18.97], [8.384, 10.049, 22.466], [7.131, 10.049, 24.049], [9.794, 4.799, 22.949], [8.426, 8.299, 24.422], [5.436, 4.836, 18.942], [0.735, 8.296, 24.475], [2.894, 6.541, 20.361], [0.302, 8.25, 19.273], [4.297, 1.227, 20.8], [0.349, 8.447, 17.185], [1.734, 1.283, 20.693], [9.508, 4.815, 20.749], [8.383, 6.549, 22.466], [0.411, 6.548, 22.655], [5.984, 4.799, 24.474], [9.482, 1.301, 20.828], [1.797, 4.758, 20.633], [4.547, 4.798, 22.945], [5.982, 1.298, 24.475], [3.129, 3.044, 22.462], [3.175, 1.3, 24.425], [4.287, 4.824, 20.76], [8.38, 3.052, 22.465], [4.308, 8.407, 20.652], [5.662, 10.05, 22.656], [2.623, 9.686, 15.245], [5.429, 10.196, 14.755], [6.085, 1.386, 13.538], [10.295, 9.829, 11.783], [9.615, 9.966, 16.533], [10.029, 6.55, 16.642], [0.564, 4.801, 17.1], [0.472, 1.105, 16.997], [7.693, 9.824, 16.076], [4.563, 4.947, 14.95], [6.709, 6.542, 18.675], [8.576, 3.813, 13.866], [1.499, 5.549, 14.412], [2.337, 10.264, 17.135], [3.221, 6.646, 15.06], [1.651, 2.936, 12.852], [5.928, 3.226, 14.448], [6.646, 3.043, 16.468], [10.434, 3.025, 16.314], [8.102, 5.694, 13.409], [4.411, 8.266, 14.721], [2.464, 7.12, 11.485], [4.252, 3.022, 18.88], [9.631, 0.645, 13.086], [10.37, 6.65, 14.727], [6.98, 1.351, 20.528], [6.962, 4.768, 20.439], [9.407, 6.552, 18.685], [1.279, 1.102, 13.797], [8.16, 1.71, 13.951]]}, "run_times": ["melt and quench of 2 cells with the learned potential PET-MAD, 64 runs (174 atoms): 3,226 to 5,689 s each on 4 vCPUs (AMD EPYC, Intel Xeon).", "r²SCAN relaxation, 127 runs (174 atoms): 132 to 1,174 s each on 16 vCPUs (AMD EPYC, Intel Xeon).", "HSE06 single point, 4 runs (174 atoms): 539 to 1,012 s each on 16 vCPUs (AMD EPYC, Intel Xeon)."]}